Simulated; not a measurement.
{"property": "adsorption energy", "adsorbate": "O3", "adsorbate_name": "ozone", "adsorbate_formula": "O3", "surface": "bare TaC(100)", "series": ["Adsorption of oxidants on bare TaC(100), changing the oxidant", "Adsorption of O3 on the bare (100) faces of cubic nitrides and carbides, changing the compound"], "definition": "The energy of the slab with one adsorbate, less those of the relaxed clean slab and the free adsorbate, so that a negative one means binding. It has no zero-point, thermal or spin–orbit term.", "method": "Plane-wave PAW DFT, with a dipole correction and Gaussian smearing of 0.2 eV, extrapolated to none. r²SCAN+rVV10 relaxed the slabs at a cutoff of 570 eV with a shifted 3×3 mesh, and their energies are single points with a shifted 4×4 mesh. rev-vdW-DF2 and vdW-DF2 each relaxed the lowest structure and its references again, with no search of its own (so a looser form may be lower in it) and with the slab scaled to its own lattice, at 510 eV (570 for vdW-DF2). The free adsorbate is in a box, at Γ with 0.01 eV of smearing. The DFT code's cutoffs are the middle of a smooth edge, and its single points have its search for lower electronic states. The slab's runs have no spin.", "slab": "The slab was cut from the bulk crystal, with 4 atomic layers. The lowest 2 are held at the bulk's places. Its cell has 52 Ta and 52 C, and one adsorbate on one side, which is 0.78 per nm².", "search": "The learned potential PET-MAD with D3 and another learned potential proposed poses from 208 starts and 24 further moves. DFT took a few steps in 9 trials, and went on to relax 4. The search was for the whole molecule, and didn't look for its reactions, whose products may lie much lower. Starts were put in contact, so a barrier may lie between the gas and a structure here.", "known_errors": "Against 5 measured energies of small molecules on RuO₂, IrO₂ and TiN, r²SCAN+rVV10 failed our check. It missed them by 0.47 eV on average (41% of their mean), mostly binding too strongly. The other methods' errors in the energies were 31% in rev-vdW-DF2, 17% in vdW-DF2 and 36% in RPBE. Against the RPA on its own structures, on Cu, Ru, Mo and TiN, r²SCAN+rVV10 bound molecules more strongly by 0.42 eV on average (44%, in 38 cases), and atoms and radicals by 0.45 eV (12%, in 17). rev-vdW-DF2 did so by 21% and 13%. In 70 random cases, two searches that were at least as thorough as this one differed by over 0.05 eV in five (by up to 1.2 eV, or about 50%), and in a sixth only one of them found a minimum with the molecule whole. So a lower structure is missed in a few per cent or more. In 25 cases, 1.3 to 2 times the area moved the energy by 0.02 eV on average (1%), and 0.19 at most. On ten metallic faces two more held layers moved CO's and O's energies by 0.06 eV on average (2%), and by 0.13 at most.", "adsorption_energy_eV": {"r²SCAN+rVV10": -4.82, "rev-vdW-DF2": -4.33, "vdW-DF2": null}, "why_null": {"vdW-DF2": "It didn't keep this form in that functional. It is split into O (bonded to the surface's Ta) and O2 (bonded to the surface's Ta). Within the adsorbate 1 O–O bond opened. Within the slab 2 Ta–C bonds opened."}, "agreement": "The 2 functionals agree on the sign. They span 0.49 eV, or 10% of r²SCAN+rVV10's value.", "lower_product_from_another_start": {"about": "So in r²SCAN+rVV10 the whole adsorbate is at best metastable. The barrier to this wasn't calculated and may be high, and other products may lie lower.", "binding": "It is split into O (bonded to the surface's Ta) and O2 (bonded to the surface's Ta). Within the adsorbate 1 O–O bond opened. Within the slab 1 Ta–C bond opened.", "energy_from_the_same_zero_eV": {"r²SCAN+rVV10": -8.08, "rev-vdW-DF2": -7.32, "vdW-DF2": null}, "why_null": {"vdW-DF2": "It didn't keep this form in that functional. It is split into 3 × O (bonded to the surface's Ta). Within the adsorbate 2 O–O bonds opened. Within the slab 3 Ta–C bonds opened."}}, "log10_of_the_desorption_rate_per_s": {"about": "Only an estimate, which takes the binding energy for the barrier. Its prefactor of 1e16 per second is assumed, and could be off by two or three powers of ten. Each 0.1 eV of error in the energy is about another, and r²SCAN+rVV10 mostly binds too strongly, so the true rate is probably higher, and may lie outside the range. A reaction may come first.", "150 °C": {"r²SCAN+rVV10": -41, "range_over_the_functionals": [-41, -36]}, "300 °C": {"r²SCAN+rVV10": -26, "range_over_the_functionals": [-26, -22]}}, "in_r²SCAN+rVV10": {"geometry": {"about": "A bond here is a distance within 0.4 Å of the sum of two covalent radii, or 0.3 Å with H.", "binding": "2 of its O are each bonded to 1 Ta of the surface.", "bonds_to_the_surface": {"adsorbate O (which had bonds to 1 O) to surface Ta (which had 5 C among its neighbours)": {"ang": [1.96, 1.96], "bond_index_ICOBI": [0.85, 0.84]}}, "height_of_its_lowest_O_over_the_outermost_C_and_Ta_ang": 2.08, "its_most_changed_bonds_free_and_adsorbed_ang": {"O–O": [[1.257, 1.438], [1.257, 1.436]]}, "largest_move_in_the_slab_but_for_H_ang": {"Ta": 0.26}, "shortest_distance_to_its_periodic_images_ang": 9.45}, "parts_of_the_energy_eV": {"straining_the_slab": 1.12, "straining_the_adsorbate": 1.24, "joining_the_two_in_those_shapes": -7.18}, "rVV10's_term_within_the_whole_eV": -0.19, "bader_charges_e": {"net_on_the_adsorbate's_atoms": -1.24, "at_its_closest_bonds_before_and_after": {"adsorbate O (which had bonds to 1 O)": [-0.12, -0.61], "surface Ta (which had 5 C among its neighbours)": [1.98, 2.26]}}, "dipole_of_the_free_adsorbate_debye": 0.65, "work_function_clean_and_covered_eV": [3.62, 4.31], "d_band_centre_of_the_clean_site_from_the_fermi_level_eV": {"Ta": 0.38}, "vibrations": {"about": "Harmonic and unscaled. The slab is fixed. Modes against the surface are rough, and those under 100 cm⁻¹ aren't listed.", "free_per_cm": [1244, 1152, 749], "adsorbed_per_cm": [888, 497, 491, 451, 443, 203, 193, 184], "change_of_zero_point_energy_on_adsorption_eV": 0.02}, "other_relaxed_structures": [{"binding": "3 of its O are each bonded to 1 Ta of the surface.", "closest_bonds": ["adsorbate O (which had bonds to 1 O) to surface Ta (which had 5 C among its neighbours), 2.08 Å", "adsorbate O (which had bonds to 1 O) to surface Ta (which had 5 C among its neighbours), 2.09 Å"], "energy_from_the_same_zero_eV": -3.99}], "structure": {"about": "In Å, from the slab's nearest atom, with z along the outward normal.", "cell_ang": [[11.354, 0.0, 0.0], [0.0, 11.354, 0.0], [0.0, 0.0, 24.0]], "adsorbate": ["O -0.28 0.25 1.92", "O -1.03 1.29 2.57", "O -2.28 1.59 1.92"], "nearest_atoms_of_the_slab": ["Ta 0.00 0.00 0.00", "Ta -2.62 1.75 0.00", "C -0.41 2.22 -0.16", "C -2.20 -0.47 -0.17", "C -3.05 3.94 -0.10", "C 2.20 0.45 -0.10", "C 0.43 -2.18 -0.08", "C -4.80 1.31 -0.08", "Ta -0.86 4.38 -0.26", "Ta 1.76 2.64 -0.26"]}}, "as_the_other_functionals_relaxed_it": {"rev-vdW-DF2": {"lattice_longer_by_percent": 0.2, "bond_from_its_O_to_Ta_ang": 1.96}}, "orbital_levels_from_the_vacuum_eV": {"about": "An empty level within 1.2 eV of the vacuum is left out.", "r²SCAN+rVV10": {"free_adsorbate": {"highest_filled": -8.2, "lowest_empty": -6.0}}}, "runs_below": "They are those on the slab with its adsorbate, and any that ran out of memory. The references' had like inputs, and are left out with their warnings. The first steps were stopped after six on purpose, which the DFT code can call a failure.", "run_times": ["run in the DFT code that needed more memory, 13 runs: 257 to 781 s each on 8 vCPUs (AMD EPYC, Intel Xeon).", "relaxations with a learned potential, and not DFT (107 atoms): 29 s on one shared H100.", "search for poses with the learned potential PET-MAD-S 1.6.0 and D3 (107 atoms): 522 s on 16 vCPUs (AMD EPYC).", "r²SCAN+rVV10 first steps from several poses in the DFT code, 3 runs (107 atoms): 993 to 3,436 s each on 16 vCPUs (Intel Xeon).", "r²SCAN+rVV10 relaxation, 2 runs (107 atoms): 285 to 318 s each on 16 vCPUs (Intel Xeon).", "r²SCAN+rVV10 forces at displaced structures, for vibrations, in the DFT code (107 atoms): 4,614 s on 16 vCPUs (Intel Xeon).", "run in the DFT code that needed more memory, 2 runs: 628 to 706 s each on 16 vCPUs (AMD EPYC).", "r²SCAN+rVV10 single point (107 atoms): 566 s on 32 vCPUs (AMD EPYC).", "r²SCAN+rVV10 single point, 2 runs (107 atoms): 448 to 495 s each on 16 vCPUs (AMD EPYC).", "rev-vdW-DF2 relaxation, 2 runs (107 atoms): 622 to 852 s each on 8 vCPUs (Intel Xeon).", "rev-vdW-DF2 single point, 2 runs (107 atoms): 200 to 539 s each on 16 vCPUs (Intel Xeon).", "vdW-DF2 relaxation, 2 runs (107 atoms): 472 to 958 s each on 16 vCPUs (AMD EPYC).", "vdW-DF2 single point, 2 runs (107 atoms): 245 to 349 s each on 16 vCPUs (Intel Xeon)."]}